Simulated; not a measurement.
{"property": "XPS core-level shifts at a defect", "host": "zinc-blende CdTe", "formula": "CdTe", "space_group": "F-43m", "defect": "Cl on a site of Te next to Na on a site of Cd", "symbol": "Cl_Te–Na_Cd(0)", "charge": 0, "series": ["Core-level shifts of Cl in zinc-blende CdTe", "Core-level shifts of Na in zinc-blende CdTe", "Core-level shifts of the host's atoms around a guest on a site of Te next to Na on a site of Cd in zinc-blende CdTe"], "method": "Every value is calculated by DFT, and not measured, in the plane-wave PAW program VASP 6.6.1. The cell has 216 sites, on a lattice from r²SCAN in our DFT code, with one mean-value k-point, a cutoff of 320 eV, a finer grid for the density than usual and the PAW files Cd, Cl_GW, Na_pv and Te_GW. The start is the lowest state of this charge in an earlier search of many sites, shapes and spins, in r²SCAN and HSE06. Its relaxation is in the meta-GGA r²SCAN, as a closed shell. That state's bonds, charges and core levels are used to choose at most three atoms, within 5.5 Å of the defect. On that structure, r²SCAN, the screened hybrid HSE06 and the GGA PBEsol give each one's binding energy as the difference of two total energies (ΔSCF), without and with a whole core hole. Its electron leaves the cell, the valence electrons relax, and the atoms and the other core electrons are held. The hole has no spin, and there is no spin–orbit coupling. Such an energy holds a constant of the PAW file, so only its shift is given, from a reference in the same supercell. Our own code aligns each cell with the perfect one by its far atoms' core levels, and takes out the potential of a charged defect's images, as Kumagai and Oba's point charges (Phys. Rev. B 89, 195205) in the crystal's calculated static permittivity. Bader charges are from critic2, with the smooth valence density summed in the whole density's basins, so they can differ from all-electron ones. The warm-ups start from neutral atoms' density, which in a charged cell draws a harmless warning from VASP's mixer (BRMIX).", "definitions": "A positive shift is to a higher binding energy. It's that between two peaks of one sample, with one Fermi level, in the limit of few defects. A defect that moves the Fermi level also moves all the peaks together, which isn't counted. A charged defect's own potential is counted, with no screening by free carriers or by a nearby defect of the other sign. The initial-state part is from the Kohn–Sham core level in the ground state, and the screening part is the rest, which is negative where the electrons screen the hole better than at the reference. The final state is the one that an SCF with a closed shell reached, and there are no satellites, widths or intensities. Few atoms lie beside a dilute defect, so a shift doesn't show that its peak could be seen. A small v is a vacancy.", "lab_check": "This method missed its lab check, whose mark was a mean miss of 25%. On 36 shifts of a host's atom with one or two known bonds changed, r²SCAN's mean miss was 0.63 eV, or 56% of the measured shifts' mean size (59% in HSE06 and 52% in PBEsol). Of the 34 that were measured at 0.3 eV or more, it gave 33 the right sign and 1 almost no shift, but it gave the smaller shift of Si–H in silicon the wrong sign. All are lines of O, C, Si, Ge or As, so no metal's line was checked, and none was measured at a lone defect in a bulk crystal. They are of the same bond at a surface, at an interface or in a film, where its strain, screening and charge differ. Our shift was too large in 13 of the 14 where our defect was charged (mostly O–H), and too small in 15 of the 22 where it was neutral. On 6 shifts between two forms of a guest, mostly in heavily doped or implanted samples, r²SCAN's mean miss was 2.55 eV (89%), with every sign right. Most of that miss is from two shifts in SiO₂ between forms of opposite charge, which it made about 2.5 times too large.", "known_error": "In our tests in r²SCAN, a cell about twice as large moved 35 shifts at 16 charged defects by a mean 0.02 eV (1.5% of their mean size) and at most 0.08, and 12 shifts at 6 neutral ones by a mean 0.04 eV (6%) and at most 0.15, at a deep defect in silicon. A cutoff of 600 eV with harder PAW files for the light elements moved 20 shifts by a mean 0.01 eV (0.7%). Like atoms' core levels in the perfect cells differ by up to 0.04 eV, and mostly by under 0.01, so a shift of under 0.1 eV means little. Searching 61 defects again, with three times the random moves, found a lower state at 7 of their 183 stable charges (4%).", "lines": [{"line": "Cl 2p", "atom": "Cl1", "which": "the defect's own Cl", "neighbours_in_r²SCAN": "1 Na at 2.69 Å and 3 Cd at 2.86 to 2.88 Å", "Bader_charge_in_r²SCAN_e": -0.74, "against": "the line of Cl_Te(+1) in the same crystal", "shift_eV": {"r²SCAN": -0.07, "HSE06": -0.08, "PBEsol": -0.06}, "agreement_between_methods": "The three methods agree that it's within 0.1 eV of zero. They span 0.02 eV.", "parts_in_r²SCAN_eV": {"initial_state": -0.28, "screening": 0.21}, "alignment_and_images_included_in_r²SCAN_eV": -0.19, "reference_sites_in_r²SCAN": [{"neighbours": "4 Cd at 2.91 to 2.95 Å", "Bader_charge_e": -0.7}]}, {"line": "Na 1s", "atom": "Na2", "which": "the defect's own Na", "neighbours_in_r²SCAN": "1 Cl at 2.69 Å and 3 Te at 3.03 to 3.04 Å", "Bader_charge_in_r²SCAN_e": 0.84, "against": "the line of Na_Cd(-1) in the same crystal", "shift_eV": {"r²SCAN": 1.09, "HSE06": 1.13, "PBEsol": 1.02}, "agreement_between_methods": "The three methods agree on the sign. They span 0.11 eV, or 10% of their mean size.", "parts_in_r²SCAN_eV": {"initial_state": 0.82, "screening": 0.27}, "alignment_and_images_included_in_r²SCAN_eV": 0.17, "reference_sites_in_r²SCAN": [{"neighbours": "4 Te at 2.95 to 2.96 Å", "Bader_charge_e": 0.81}]}, {"line": "Te 3d", "atom": "Te7", "which": "the Te whose bonds the defect changes most, or one of several such, which is on or near a site of its own, 3.0 Å from the nearest part of the defect", "neighbours_in_r²SCAN": "3 Cd at 2.79 to 2.81 Å and 1 Na at 3.04 Å", "Bader_charge_in_r²SCAN_e": -0.7, "against": "the line of Te in the perfect crystal", "shift_eV": {"r²SCAN": -0.37, "HSE06": -0.39, "PBEsol": -0.35}, "agreement_between_methods": "The three methods agree on the sign. They span 0.04 eV, or 11% of their mean size.", "parts_in_r²SCAN_eV": {"initial_state": -0.45, "screening": 0.08}, "alignment_and_images_included_in_r²SCAN_eV": -0.03, "reference_sites_in_r²SCAN": [{"neighbours": "4 Cd at 2.84 Å", "Bader_charge_e": -0.61}]}], "structure_in_r²SCAN": {"shape": "One Cl lies 0.47 Å from a 4-fold site of Te, with 1 Na at 2.69 Å and 3 Cd at 2.86 to 2.88 Å. One Na lies 0.62 Å from a 4-fold site of Cd, with 1 Cl at 2.69 Å and 3 Te at 3.03 to 3.04 Å. Those two atoms are 2.69 Å apart.", "largest_force_eV_per_Å": 0.03, "triplet_above_the_closed_shell_at_this_structure_and_k_point_eV": 1.65, "nearest_and_most_shifted_atoms": {"columns": "atom, x, y and z (Å from the defect's middle), Bader charge (e), and initial-state shift (eV; Cd 3d, Cl 2p, Na 1s and Te 3d) from its own site in the perfect crystal, or for one of the defect's own atoms from its reference", "rows": ["Cl1 -0.774 0.776 -0.776 -0.74 -0.28", "Na2 0.775 -0.776 0.776 +0.84 +0.82", "Cd3 -2.255 -1.171 -2.254 +0.68 +0.25", "Cd4 1.182 2.261 -2.260 +0.68 +0.25", "Cd5 -2.268 2.268 1.190 +0.67 +0.26", "Te6 -0.465 -2.733 2.736 -0.70 -0.45", "Te7 2.736 -2.734 -0.463 -0.70 -0.45", "Te8 2.734 0.466 2.735 -0.70 -0.45", "Te9 -3.811 0.552 -3.809 -0.60 +0.12", "Te10 -0.550 3.813 -3.810 -0.60 +0.12", "Te11 -3.813 3.814 -0.550 -0.60 +0.13", "Te12 -0.466 -2.758 -3.732 -0.61 +0.09", "Te13 -3.734 -2.757 -0.465 -0.61 +0.09", "Te14 2.763 0.466 -3.735 -0.61 +0.09", "Te15 2.761 3.738 -0.464 -0.61 +0.09", "Te16 -0.465 3.738 2.765 -0.61 +0.09", "Cd17 4.379 -4.379 1.107 +0.61 -0.14", "Cd18 4.379 -1.103 4.381 +0.61 -0.14"]}, "references": {"Cl_Te(+1)": "One Cl lies on a 4-fold site of Te, with 4 Cd at 2.91 to 2.95 Å.", "Na_Cd(-1)": "One Na lies on a 4-fold site of Cd, with 4 Te at 2.95 to 2.96 Å."}, "primitive_cell_Å": ["3.2787 -3.2787 0.0000", "-3.2787 0.0000 -3.2787", "3.2787 3.2787 0.0000"], "supercell_matrix": [[-3, -6, -3], [-3, 0, 3], [-3, 0, -3]], "nearest_image_Å": 19.7}, "run_times": ["r²SCAN relaxation in VASP, with core levels and a triplet's single point, 3 runs (216 atoms): 3,495 to 4,676 s each on 16 vCPUs (Intel Xeon).", "r²SCAN relaxation of the perfect cell in VASP, with core levels (216 atoms): 1,963 s on 16 vCPUs (AMD EPYC).", "r²SCAN single point in VASP, and its Bader charges in critic2, 4 runs (216 atoms): 1,507 to 2,187 s each on 16 vCPUs (AMD EPYC, Intel Xeon).", "r²SCAN single points without a core hole and with each, in VASP, from a semilocal warm-up, 4 runs (216 atoms): 1,756 to 3,468 s each on 16 vCPUs (AMD EPYC, Intel Xeon).", "HSE06 single point without a core hole, in VASP, from a semilocal warm-up, 4 runs (216 atoms): 5,219 to 7,441 s each on 16 vCPUs (AMD EPYC, Intel Xeon).", "HSE06 single point with a core hole, in VASP, from a semilocal warm-up, 6 runs (216 atoms): 5,626 to 8,661 s each on 16 vCPUs (AMD EPYC, Intel Xeon).", "PBEsol single points without a core hole and with each, in VASP, from a semilocal warm-up, 4 runs (216 atoms): 965 to 2,781 s each on 16 vCPUs (AMD EPYC, Intel Xeon).", "PBEsol single point without a core hole, in VASP, from a semilocal warm-up (216 atoms): 635 s on 16 vCPUs (Intel Xeon)."]}